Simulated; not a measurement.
{"molecule": "As(O)H", "what": "The cross section and rate for the ionisation of hydridooxoarsenic by electrons, with its polarisability, in the gas", "formula": "HAsO", "about": "Each species is calculated as one molecule in vacuum, in its lowest form found. Molecules are chosen to fill series, and some have never been made.", "series": ["The ions of M(O)H, in the gas", "The ions of As(O)X, in the gas", "The ions of AsOₙH, in the gas", "The ions of As(O)Hₙ, in the gas"], "method": {"structure": "The lowest form found of the neutral, a singlet, from starts that the learned potential OrbMol-v2 proposed. It was relaxed in ωB97X-D3(BJ), in PySCF.", "cross_section": "The binary-encounter-Bethe (BEB) model of Kim and Rudd (Phys. Rev. A 50, 3954), a formula with no fitted constant, on the binding and kinetic energies of Hartree–Fock orbitals from PySCF 2.15.1. Those are in def2-TZVP. The level with the largest share (87%) of the orbital that ωB97X-D3(BJ)'s ion lacks is moved to ωB97M-V's vertical ionisation energy, as is any that lies above that, and the others keep Hartree–Fock's energies, which are often too deep. The rates depend strongly on those levels, so they're rougher than the peak. It's the total over all the ions that a collision gives, but leaves out excitation followed by autoionisation. Orbitals of like energies are listed together. Atoms beyond Ne have that basis uncontracted, and SBKJC core potentials, after Huo and Kim (Chem. Phys. Lett. 319, 576). Ionisation from those cores is left out.", "on_G₀W₀'s_levels": "The same sum, on ωB97X-D3(BJ)'s orbitals in that basis, with their binding energies from PySCF's G₀W₀ (density-fitted, by analytic continuation), and with no level moved. Each estimates a band of the photoelectron spectrum, without spin–orbit coupling, though beyond about 20 eV a real band often breaks up into satellites. Levels that DFT puts deeper than 40 eV only keep DFT's energies, and are marked so. A level's make-up is Löwdin's, in the free atoms' orbitals.", "dipole_and_polarisability": "ωB97M-V without its VV10 term, in PySCF, with all electrons in x2c-TZVPPall and diffuse functions. The polarisability is the electronic part alone, from the dipole in small static fields."}, "checks_against_measurements": ["On 13 measured peak cross sections of main-group molecules (etchants, CO2 and halides of Si, Ga, Ge and Sn), BEB on Hartree–Fock's levels is off by a mean of 1.54 Å² (20.6%), and it misses the limits that were set beforehand (20% in values, 50% in their differences, and 85% of those with the right sign). Its mean signed error is -9.8%, and its largest is 3.71 Å². Its differences between related molecules are 38% off, and 10 of the 11 that are clearly not zero have the right sign. On those 13, BEB on G₀W₀'s levels is off by 22.7%, and misses the limits too. On 7 more (alcohols, oxides of nitrogen and C2H2), which are too few to judge, the two are off by 12.5% and 20.6%, or 16.1% and 19.5% with a rough value for SiMe4.", "The rates, and the cross sections away from the peak, aren't checked.", "On 240 measured photoelectron bands up to 20 eV, of 50 small closed-shell molecules with no metal (matched in order), G₀W₀ is off by a mean of 0.24 eV (1.6%) and at most 1.0 eV, which passes the limit of 3% that was set beforehand. On 58 measured first bands of closed shells, many with heavy atoms, G₀W₀ is off by a mean of 0.15 eV (1.3%) and at most 0.5 eV, which passes the limit of 3% that was set beforehand. Radicals' aren't checked.", "On 16 measured polarisabilities (of hydrides, halides, three metallocenes and OsO4), ωB97M-V is off by a mean of 0.31 Å³ (3.6%), which passes the limit of 6% that was set beforehand, as do its trends. It had no case like this one, so this counts as unchecked."], "vertical_ionisation_energy_eV": {"ωB97M-V": 10.05, "PBE0-D3(BJ)": 9.97, "r²SCAN-D4": 9.92, "B2GP-PLYP-D3(BJ)": 10.29, "CCSD(T)": 10.15}, "Hartree–Fock_orbitals_[binding_eV,kinetic_eV,electrons]": [[10.8, 32.5, 2, "moved to the ionisation energy"], [12.6, 42.8, 2], [13.9, 49.2, 2], [15.3, 40.3, 2], [21.2, 25.0, 2], [34.9, 69.1, 2], [559.4, 794.7, 2]], "BEB_cross_section_Å²": {"12 eV": 0.257, "15 eV": 0.836, "20 eV": 2.02, "30 eV": 3.69, "50 eV": 5.03, "70 eV": 5.33, "100 eV": 5.19, "200 eV": 4.14, "500 eV": 2.43, "1000 eV": 1.47}, "its_peak": {"eV": 74, "Å²": 5.34}, "BEB_rate_coefficient_for_Maxwellian_electrons_m³_per_s": {"kT = 2 eV": {"value": 1.4e-16, "with_the_methods'_highest_and_lowest_ionisation_energies": [1.2e-16, 1.5e-16]}, "kT = 3 eV": {"value": 1.1e-15, "with_the_methods'_highest_and_lowest_ionisation_energies": [1e-15, 1.2e-15]}, "kT = 5 eV": {"value": 7.3e-15, "with_the_methods'_highest_and_lowest_ionisation_energies": [7e-15, 7.5e-15]}, "kT = 10 eV": {"value": 3.7e-14, "with_the_methods'_highest_and_lowest_ionisation_energies": [3.6e-14, 3.8e-14]}}, "on_G₀W₀'s_levels": {"G₀W₀_levels_[binding_eV,kinetic_eV,electrons,make-up]": [[10.2, 41.8, 2, "50% O 2p, 20% As 4p"], [12.4, 44.1, 2, "70% O 2p, 29% As 4p"], [12.7, 46.9, 2, "64% O 2p, 23% As 4p"], [14.0, 37.2, 2, "46% O 2p, 30% As 4p"], [19.4, 25.8, 2, "53% As 4s"], [29.5, 67.7, 2, "72% O 2s"], [522.9, 793.9, 2, "100% O 1s", "DFT's"]], "BEB_cross_section_Å²": {"12 eV": 0.203, "15 eV": 0.891, "20 eV": 2.16, "30 eV": 3.94, "50 eV": 5.38, "70 eV": 5.69, "100 eV": 5.54, "200 eV": 4.41, "500 eV": 2.6, "1000 eV": 1.57}, "its_peak": {"eV": 74, "Å²": 5.7}, "BEB_rate_coefficient_for_Maxwellian_electrons_m³_per_s": {"kT = 2 eV": 1.3e-16, "kT = 3 eV": 1.2e-15, "kT = 5 eV": 7.7e-15, "kT = 10 eV": 4e-14}, "agreement": "Its first level, at 10.15 eV, is 1% above ωB97M-V's vertical ionisation energy. Its peak is 7% above that on Hartree–Fock's levels, and its rate at kT = 3 eV is 2% above theirs."}, "in_ωB97M-V": {"dipole_moment_D": 3.06, "mean_polarisability_Å³": 4.88}, "atoms_in_ωB97X-D3(BJ)_Å": "As 0.000 0.000 0.000; O -0.096 0.865 1.364; H 1.544 -0.056 -0.222", "run_times": ["ωB97X-D3(BJ) relaxations of a neutral species, with its vibrations, and its single points in four functionals and with spin–orbit coupling, and its ions at that structure, its Hartree–Fock orbitals and its dipole in small fields, in PySCF (3 atoms): 93 s on 4 vCPUs (AMD EPYC).", "ωB97X-D3(BJ) single points of a neutral and its cation, with the neutral's Hartree–Fock orbitals and G0W0 levels, in PySCF (3 atoms): 17 s on 4 vCPUs (AMD EPYC)."]}